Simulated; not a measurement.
{"formula": "Ag2In2SiS6", "space_group": "Cc", "property": "phonon spectrum", "method": {"name": "harmonic phonons by finite displacements in r²SCAN", "program": "The DFT code for the forces and phonopy 4.13 for the interpolation, with our own scripts for the force constants and sums", "known_error": "In our tests of r²SCAN on insulators without moments, the highest optical frequency at Γ, without any longitudinal shift, was typically 1.3% from the measured one (91 crystals) and the entropy at 298 K 1.2% (62), with nine in ten within about 6 and 4%, but one soft polar mode was 30% too low."}, "notes": ["The force constants are from frozen waves at 6 distinct wavevectors, on a superlattice that is at least 14 Å across.", "The LO–TO splitting is from Born charges and ε∞ found by perturbation theory with r²SCAN.", "The optical frequencies at Γ are without the shift of the longitudinal modes.", "The sums over the modes are given whether or not the crystal survives to each temperature, and leave out anharmonicity and thermal expansion.", "An instability between the calculated wavevectors could be missed, as could a weak one to a uniform strain.", "The Debye temperature is that of a Debye spectrum with the same mean frequency, and can lie far from the usual one, which rests on the sound waves.", "The dispersion's lines are in the reciprocal axes of the conventional cell, and run from Γ up to the wave that doubles the primitive cell. A point with * is interpolated, which is least sure for the lowest branches, and can make a real mode imaginary. At ζ = 0 the longitudinal modes have their shift for that direction.", "Wavevectors q are in the reciprocal axes of the conventional cell.", "The remaining notes are on the crystal's structure and ground state.", "r²SCAN puts Cu's and Ag's filled d levels too high, so such a compound's gap is typically 0.6 to 1.1 eV too narrow, and can close."], "values": {"has_imaginary_modes": false, "highest_frequency_cm-1": 566, "optical_frequencies_at_gamma_cm-1": [33, 34, 37, 41, 47, 49, 51, 52, 54, 58, 59, 60, 65, 69, 73, 80, 81, 86, 98, 105, 105, 114, 119, 124, 132, 135, 154, 160, 169, 178, 181, 199, 204, 208, 212, 224, 225, 243, 244, 266, 268, 282, 283, 287, 293, 293, 297, 301, 302, 309, 314, 318, 320, 325, 326, 403, 413, 508, 509, 524, 547, 551, 554], "highest_longitudinal_frequency_at_gamma_cm-1": 562, "frequencies_at_zone_boundary_cm-1": {"q = (0, 0, 1/2)": [25, 25, 28, 28, 36, 36, 44, 44, 49, 49, 54, 54, 61, 61, 62, 62, 68, 68, 80, 80, 91, 91, 105, 105, 119, 119, 130, 130, 147, 147, 163, 163, 181, 181, 204, 204, 210, 210, 225, 225, 244, 244, 267, 267, 282, 282, 294, 294, 299, 299, 303, 303, 314, 314, 320, 320, 326, 326, 408, 408, 508, 508, 543, 543, 554, 554], "q = (1, 0, 0)": [30, 32, 34, 36, 40, 43, 45, 46, 48, 51, 54, 56, 59, 64, 65, 70, 75, 75, 79, 90, 98, 105, 112, 113, 119, 127, 128, 136, 142, 154, 163, 163, 180, 183, 202, 205, 207, 210, 230, 231, 242, 247, 275, 277, 280, 282, 290, 291, 292, 295, 299, 303, 306, 310, 319, 321, 324, 332, 400, 403, 514, 517, 522, 526, 560, 561], "q = (1/2, 1/2, 0)": [30, 33, 36, 38, 39, 41, 44, 47, 48, 49, 55, 57, 60, 62, 65, 66, 72, 73, 79, 81, 95, 102, 112, 118, 122, 125, 136, 142, 153, 154, 161, 166, 180, 183, 204, 206, 208, 210, 224, 229, 241, 242, 266, 275, 282, 286, 288, 288, 294, 296, 299, 302, 307, 313, 319, 321, 323, 330, 401, 404, 508, 519, 520, 542, 547, 566], "q = (1/2, 1/2, 1/2)": [31, 33, 36, 36, 39, 40, 44, 47, 48, 49, 52, 58, 61, 63, 64, 66, 70, 73, 76, 81, 95, 100, 112, 118, 120, 125, 128, 150, 154, 157, 163, 164, 181, 182, 205, 205, 207, 212, 225, 228, 238, 244, 266, 276, 282, 284, 290, 290, 292, 296, 298, 304, 307, 312, 320, 322, 323, 330, 400, 404, 508, 515, 525, 540, 547, 566], "q = (1, 0, 1/2)": [31, 31, 36, 36, 43, 43, 44, 44, 49, 49, 56, 56, 59, 59, 68, 68, 75, 75, 86, 86, 102, 102, 113, 113, 124, 124, 137, 137, 144, 144, 161, 161, 182, 182, 204, 204, 208, 208, 231, 231, 245, 245, 276, 276, 282, 282, 290, 290, 293, 293, 299, 299, 308, 308, 320, 320, 329, 329, 401, 401, 516, 516, 524, 524, 560, 560]}, "dispersion_cm-1": {"(ζ, 0, 0)": {"ζ = 0": [0, 0, 0, 33, 34, 37, 41, 47, 49, 51, 53, 54, 58, 59, 60, 65, 71, 73, 80, 81, 86, 98, 105, 106, 114, 123, 125, 132, 138, 154, 160, 169, 178, 181, 199, 204, 208, 212, 225, 231, 243, 246, 268, 270, 283, 283, 288, 293, 297, 297, 301, 302, 310, 314, 318, 322, 326, 332, 403, 413, 509, 516, 524, 547, 551, 562], "ζ = 1/2*": [21, 26, 33, 34, 40, 40, 45, 47, 49, 49, 53, 54, 59, 60, 64, 68, 73, 73, 78, 85, 91, 103, 111, 111, 116, 123, 131, 133, 143, 145, 162, 165, 180, 181, 201, 205, 207, 211, 228, 231, 244, 245, 272, 272, 282, 283, 289, 291, 295, 296, 299, 303, 310, 310, 320, 321, 324, 332, 401, 408, 513, 515, 523, 536, 556, 562], "ζ = 1": [30, 32, 34, 36, 40, 43, 45, 46, 48, 51, 54, 56, 59, 64, 65, 70, 75, 75, 79, 90, 98, 105, 112, 113, 119, 127, 128, 136, 142, 154, 163, 163, 180, 183, 202, 205, 207, 210, 230, 231, 242, 247, 275, 277, 280, 282, 290, 291, 292, 295, 299, 303, 306, 310, 319, 321, 324, 332, 400, 403, 514, 517, 522, 526, 560, 561]}, "(0, ζ, 0)": {"ζ = 0": [0, 0, 0, 34, 34, 37, 41, 47, 49, 51, 52, 54, 58, 59, 60, 65, 69, 73, 80, 82, 86, 98, 105, 105, 116, 119, 124, 135, 137, 154, 160, 171, 178, 181, 199, 206, 208, 212, 224, 226, 243, 244, 266, 272, 282, 286, 287, 293, 293, 298, 301, 306, 309, 317, 318, 320, 325, 328, 403, 413, 508, 518, 524, 548, 554, 557], "ζ = 1/2*": [30, 33, 34, 36, 40, 41, 45, 46, 49, 50, 55, 58, 60, 62, 65, 70, 72, 75, 77, 83, 96, 101, 114, 114, 120, 124, 128, 147, 152, 156, 161, 166, 179, 183, 204, 206, 209, 211, 225, 228, 240, 243, 269, 273, 282, 286, 288, 290, 293, 294, 299, 304, 306, 314, 320, 320, 323, 329, 400, 404, 512, 518, 520, 535, 557, 560], "ζ = 1": [30, 32, 34, 36, 40, 43, 45, 46, 48, 51, 54, 56, 59, 64, 65, 70, 75, 75, 79, 90, 98, 105, 112, 113, 119, 127, 128, 136, 142, 154, 163, 163, 180, 183, 202, 205, 207, 210, 230, 231, 242, 247, 275, 277, 280, 282, 290, 291, 292, 295, 299, 303, 306, 310, 319, 321, 324, 332, 400, 403, 514, 517, 522, 526, 560, 561]}, "(0, 0, ζ)": {"ζ = 0": [0, 0, 0, 33, 34, 37, 41, 47, 49, 51, 52, 54, 58, 59, 60, 65, 69, 73, 80, 81, 86, 98, 105, 107, 114, 121, 126, 132, 139, 154, 163, 169, 178, 182, 203, 204, 208, 212, 224, 225, 243, 245, 266, 268, 283, 283, 293, 293, 297, 299, 302, 304, 314, 317, 318, 321, 326, 326, 403, 413, 508, 509, 540, 547, 551, 555], "ζ = 1/4*": [14, 15, 27, 33, 34, 36, 39, 47, 48, 50, 53, 54, 59, 60, 61, 64, 68, 71, 80, 80, 87, 96, 105, 106, 116, 121, 127, 131, 142, 152, 162, 167, 179, 182, 203, 204, 209, 211, 225, 225, 243, 245, 266, 267, 283, 283, 293, 294, 298, 299, 302, 304, 313, 316, 319, 320, 326, 326, 404, 412, 508, 509, 541, 545, 552, 555], "ζ = 1/2": [25, 25, 28, 28, 36, 36, 44, 44, 49, 49, 54, 54, 61, 61, 62, 62, 68, 68, 80, 80, 91, 91, 105, 105, 119, 119, 130, 130, 147, 147, 163, 163, 181, 181, 204, 204, 210, 210, 225, 225, 244, 244, 267, 267, 282, 282, 294, 294, 299, 299, 303, 303, 314, 314, 320, 320, 326, 326, 408, 408, 508, 508, 543, 543, 554, 554]}}, "density_of_states": {"bin_width_cm-1": 40, "percent_of_modes": [8, 21, 9, 8, 6, 9, 6, 16, 5, 0, 3, 0, 3, 5, 1]}, "mean_frequency_cm-1": 205, "mean_frequency_by_element_cm-1": {"Ag": 63, "In": 120, "Si": 397, "S": 249}, "debye_temperature_of_the_mean_frequency_K": 394, "widest_gap_cm-1": 95, "branch_groups": [{"branches": 32, "range_cm-1": [0, 171], "kinetic_energy_percent": {"Ag": 36, "S": 30, "In": 30}}, {"branches": 2, "range_cm-1": [178, 183], "kinetic_energy_percent": {"S": 81}}, {"branches": 4, "range_cm-1": [199, 212], "kinetic_energy_percent": {"S": 80, "Si": 11}}, {"branches": 4, "range_cm-1": [224, 248], "kinetic_energy_percent": {"S": 84}}, {"branches": 16, "range_cm-1": [266, 332], "kinetic_energy_percent": {"S": 87, "In": 12}}, {"branches": 2, "range_cm-1": [400, 413], "kinetic_energy_percent": {"S": 99}}, {"branches": 6, "range_cm-1": [508, 566], "kinetic_energy_percent": {"Si": 62, "S": 37}}], "zero_point_energy_meV_per_atom": 38.2, "vibrational_free_energy_meV_per_atom": {"50 K": 37, "100 K": 32, "200 K": 11, "298 K": -20, "600 K": -155, "1000 K": -393}, "vibrational_entropy_J_per_K_mol_atoms": {"50 K": 6.2, "100 K": 13.8, "200 K": 25.8, "298 K": 34.3, "600 K": 50.7, "1000 K": 63.2}, "isochoric_heat_capacity_J_per_K_mol_atoms": {"50 K": 8.2, "100 K": 14.1, "200 K": 20.1, "298 K": 22.4, "600 K": 24.2, "1000 K": 24.7}, "isochoric_specific_heat_at_298_K_J_per_g_K": 0.369, "mean_on_site_force_constant_N_per_m": {"Ag": 37, "In": 150, "Si": 316, "S": 143}, "rms_displacement_along_one_axis_at_298_K_Å": {"Ag": 0.182, "In": 0.121, "Si": 0.101, "S": 0.123}, "rms_displacement_along_one_axis_at_0_K_Å": {"Ag": 0.057, "In": 0.043, "Si": 0.049, "S": 0.055}, "rms_displacement_by_axis_at_298_K_Å": {"Ag": {"a": 0.174, "b": 0.182, "c": 0.189}, "In": {"a": 0.112, "b": 0.133, "c": 0.11}, "Si": {"a": 0.096, "b": 0.106, "c": 0.097}, "S": {"a": 0.119, "b": 0.127, "c": 0.122}}}, "structure": {"cell": {"a": 12.247, "b": 7.209, "c": 12.225, "beta": 109.39}, "sites": [["Ag", "4a", 0, 0.0871, 0], ["Ag", "4a", 0.1998, 0.2908, 0.6515], ["In", "4a", 0.019, 0.4055, 0.3023], ["In", "4a", 0.3388, 0.0616, 0.0001], ["Si", "4a", 0.2722, 0.2327, 0.2445], ["S", "4a", 0.0087, 0.2633, 0.4838], ["S", "4a", 0.2021, 0.2564, 0.0613], ["S", "4a", 0.2011, 0.003, 0.7994], ["S", "4a", 0.2231, 0.474, 0.3183], ["S", "4a", 0.393, 0.2293, 0.6156], ["S", "4a", 0.4551, 0.2401, 0.2957]], "relaxed_in": "r²SCAN", "starting_structure": "a calculated one from the Materials Project"}, "ground_state": {"method": "r²SCAN", "program": "dft", "energy_above_hull_meV_per_atom": 0, "magnetic_order": "none"}, "notes_on_the_results": {"notes": ["The zone's boundary is listed only where a wave doubles the cell. The softest mode there has 51% of its kinetic energy on Ag, 24% on In and 22% on S. Ag moves furthest."]}, "run_times": {"this_property": ["r²SCAN single point, 301 runs: from 17 s (22 atoms, 72 k-points) to 1.8 min (44 atoms, 36 k-points) on 16 vCPUs, summing to 4.2 h.", "r²SCAN DFPT permittivity and Born charges with their ground state (22 atoms, 63 k-points, further k-points of its own for the field's response): 1.9 min on 16 vCPUs (AMD EPYC).", "phonopy, phonon spectrum and thermal properties from given force constants (22 atoms): 6 s on 4 vCPUs (AMD EPYC).", "phonopy, phonon density of states from given force constants (22 atoms): 3 s on 4 vCPUs (AMD EPYC).", "phonopy, phonon dispersion from given force constants (22 atoms): 2 s on 4 vCPUs (AMD EPYC).", "Together these used 67 vCPU-hours."]}}